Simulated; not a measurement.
{"formula": "Ba2(BO3)Br", "space_group": "P-3m1", "property": "elastic stiffness", "method": {"name": "r²SCAN, from the stresses under strains of about 1% with the atoms relaxed, at 0 K", "program": "dft", "known_error": "In our tests of r²SCAN on semiconductors and insulators without moments, the bulk modulus was typically 6% from the measured one (167 crystals), and the shear modulus 4%, mostly too high (57)."}, "notes": ["The constants are the independent ones, in Voigt's notation, with x along a and y in the plane of a and b.", "The first three moduli are a polycrystal's, as Hill's means of Reuss's and Voigt's bounds, and they give the sound speeds and the Debye temperature. The hydrostatic bulk modulus is a single crystal's, in the limit of zero pressure. The minimum conductivity is Cahill's estimate of what vibrations alone would carry in the same solid fully disordered, at high temperature, and isn't the crystal's.", "An elastically stable crystal can still have unstable vibrations.", "The remaining notes are on the crystal's structure and ground state.", "The gap in r²SCAN is typically 20 to 30% too narrow, by our tests."], "values": {"bulk_modulus_GPa": 48.0, "shear_modulus_GPa": 21.9, "young_modulus_GPa": 57.0, "poisson_ratio": 0.3, "elastically_stable": true, "elastic_constants_GPa": {"C11": 103, "C12": 46.2, "C13": 24.3, "C33": 60.4, "C44": 15.0, "C14": 1.0}, "density_g_per_cm3": 4.68, "hydrostatic_bulk_modulus_GPa": 45.3, "bulk_modulus_bounds_GPa": [45.3, 50.7], "shear_modulus_bounds_GPa": [20.6, 23.2], "universal_anisotropy_index": 0.74, "bulk_over_shear_modulus": 2.19, "young_moduli_along_x_y_z_GPa": [79.1, 79.1, 52.5], "linear_compressibilities_along_x_y_z_per_TPa": [4.6, 4.6, 12.9], "longitudinal_sound_speed_km_per_s": 4.06, "transverse_sound_speed_km_per_s": 2.16, "mean_sound_speed_km_per_s": 2.42, "debye_temperature_K": 261, "minimum_lattice_thermal_conductivity_W_per_m_K": 0.61}, "structure": {"cell": {"a": 5.527, "c": 11.089}, "sites": [["Ba", "2d", "1/3", "2/3", 0.0733], ["Ba", "2d", "1/3", "2/3", 0.7019], ["B", "2c", 0, 0, 0.1322], ["O", "6i", 0.1449, 0.8551, 0.8681], ["Br", "2d", "1/3", "2/3", 0.3874]], "relaxed_in": "r²SCAN", "starting_structure": "a calculated one from the Open Quantum Materials Database"}, "ground_state": {"method": "r²SCAN", "program": "dft", "energy_above_hull_meV_per_atom": 0, "magnetic_order": "none"}, "run_times": {"this_property": ["r²SCAN relaxation in a fixed cell for the elastic constants, 5 runs (14 atoms, 81 k-points): from 11 s to 18 s (both of those: 5 steps) on 16 vCPUs (AMD EPYC), summing to 67 s."]}}